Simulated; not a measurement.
{"formula": "BaCeCuTeS2", "space_group": "Cmcm", "property": "orbital make-up of the electronic states", "method": {"name": "r²SCAN+rVV10, with Löwdin's projections of the states", "program": "our DFT code", "known_error": "In our tests on 61 crystals, our DFT code and VASP agreed within 0.05 eV on a centre and 1 point on a share nine times in ten, but another choice of orbitals often changes a share by 10 to 60% of itself, and typically moves a centre by 0.1 eV, or by 0.3 for an early metal's d and 0.7 for a metal's p."}, "notes": ["Our DFT code projects the states on free atoms' orbitals, made orthogonal by Löwdin's method, and our own script averages over energy, so counts and shares are approximate.", "A shell's centre is the mean energy of the middle 80% of its filled states, over all its element's atoms, and its marks are the means around their 10% and 90% points. Its count includes its share of the bonds, so a formally empty shell has one too.", "Energies are from the valence-band top, and states are counted down to −12 eV, or −17 for Ba 5p, Ce 5d, Te 5s, Te 5p and S 3p. A shell may have gaps between its marks, so its centre is a mean and needn't be a level. Weight in a distant band can pull a mark far out, and the centre too.", "The shares of the highest filled and the lowest empty state are means over any states that are degenerate with them. Those within 0.3 eV can differ, since a flatter band nearby can outweigh that state.", "The rest of the states lies in shells that aren't named, such as most elements' outer s, or in no orbital, as between the atoms. Most metals' empty p shells aren't projected on, so their neighbours' counts and shares take in part of that weight.", "The empty d shell of Ba is projected on for the shares, and not for the counts.", "The d shells of Ba and Ce are wide enough to take in part of the neighbours' states, so their weight in the filled states can be too high.", "These states are calculated without spin–orbit coupling, which would split Ba 5p, Ce 4f and Te 5p.", "The remaining notes are on the crystal's structure and ground state.", "r²SCAN leaves the 4f electron of trivalent Ce at the Fermi level, which can make an insulator a metal. A partly filled 4f shell has several states in r²SCAN, and a calculation can end in one that is up to 0.1 eV per atom above the lowest.", "Beside the open 4f shell of trivalent Ce, Eu or Yb, the gap in r²SCAN+rVV10 usually opens at the 4f levels, and was 4 to 8 times too narrow in our tests on five oxides.", "r²SCAN+rVV10 can choose the wrong magnetic order, or give one to a crystal that really has none."], "caution": "The crystal's structure or ground state is in some doubt; see the notes after the results.", "structure": {"cell": {"a": 4.204, "b": 14.313, "c": 11.456}, "sites": [["Ba", "4c", 0, 0.22, 0.25], ["Ce", "4a", 0, 0, 0], ["Cu", "4c", 0, 0.5227, 0.25], ["Te", "4c", 0, 0.9099, 0.25], ["S", "8f", 0, 0.382, 0.585]], "relaxed_in": "r²SCAN+rVV10", "starting_structure": "a calculated one from the Open Quantum Materials Database"}, "values": {"filled_shells": {"Ba 5p": {"electrons_per_atom": 6.0, "centre_eV": -13.9, "lower_mark_eV": -14.4, "upper_mark_eV": -12.6}, "Ce 5d": {"electrons_per_atom": 1.8, "centre_eV": null, "lower_mark_eV": null, "upper_mark_eV": -1.8}, "Ce 4f": {"electrons_per_atom": 1.3, "centre_eV": -0.23, "lower_mark_eV": -2.2, "upper_mark_eV": 0.0}, "Cu 3d": {"electrons_per_atom": 9.8, "centre_eV": -2.65, "lower_mark_eV": -3.9, "upper_mark_eV": -1.4}, "Te 5s": {"electrons_per_atom": 1.7, "centre_eV": -11.41, "lower_mark_eV": -11.9, "upper_mark_eV": -10.0}, "Te 5p": {"electrons_per_atom": 4.9, "centre_eV": -3.03, "lower_mark_eV": -4.7, "upper_mark_eV": -1.3}, "S 3p": {"electrons_per_atom": 4.9, "centre_eV": -3.41, "lower_mark_eV": -4.6, "upper_mark_eV": -1.7}}, "shares_within_0.3_eV_of_the_valence_band_top_percent": {"Ce 4f": 99}, "shares_within_0.3_eV_of_the_conduction_band_bottom_percent": {"Ce 5d": 43, "Ba 5d": 36, "Ce 4f": 11, "Cu 3d": 3, "S 3p": 2, "Te 5p": 1, "the rest": 5}, "shares_of_the_highest_filled_state_percent": {"Ce 4f": 99}, "shares_of_the_lowest_empty_state_percent": {"Ce 5d": 47, "Ba 5d": 41, "Cu 3d": 5, "S 3p": 2, "Te 5p": 1, "the rest": 5}}, "ground_state": {"method": "r²SCAN+rVV10", "program": "our DFT code", "energy_above_hull_meV_per_atom": 54, "magnetic_order": "antiferromagnetic", "kind_of_order_is_decided_in_this_method": false}, "notes_on_the_results": {"notes": ["Part of Ce 5d lies far down, among the s bands, which pull its lower mark down to −11.9 eV, and can pull its centre too, which comes out at −4.23 eV, so neither is given as a value.", "The highest energy at which Ba 5p holds most of the states is −13.64 eV, and the next band begins 0.40 eV above that.", "The remaining notes are on the crystal's structure and ground state.", "The magnetic order is undecided, since the lowest states are too close to rank with confidence.", "The gap depends on the order: in r²SCAN+rVV10 and on the same k-points, another state, with a net moment of 1.0 μB per formula unit, has a gap that is 0.07 eV narrower."]}, "run_times": {"this_property": ["Our DFT code, r²SCAN+rVV10 single point with density of states, 2 runs (24 atoms, 48 k-points, 280-point k-mesh for the density of states, spin-polarised): 14 to 18 min each on 16 vCPUs (Intel Xeon).", "Of these, the runs added for the analysis of the shells (methods run: r²SCAN+rVV10) used 3.8 vCPU-hours.", "Of these, the runs added for the analysis of the band edges (methods run: r²SCAN+rVV10) used 4.9 vCPU-hours.", "A calculation may also rest on runs that weren't added for it."]}}